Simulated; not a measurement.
{"formula": "C6H2ClLi2N9", "space_group": "P1", "property": "orbital make-up of the electronic states", "method": {"name": "r²SCAN+rVV10, with Löwdin's projections of the states", "program": "our DFT code", "known_error": "In our tests on 61 crystals, our DFT code and VASP agreed within 0.05 eV on a centre and 1 point on a share nine times in ten, but another choice of orbitals often changes a share by 10 to 60% of itself, and typically moves a centre by 0.1 eV, or by 0.3 for an early metal's d and 0.7 for a metal's p."}, "notes": ["Our DFT code projects the states on free atoms' orbitals, made orthogonal by Löwdin's method, and our own script averages over energy, so counts and shares are approximate.", "A shell's centre is the mean energy of the middle 80% of its filled states, over all its element's atoms, and its marks are the means around their 10% and 90% points. Its count includes its share of the bonds, so a formally empty shell has one too.", "Energies are from the valence-band top, and states are counted down to −12 eV. A shell may have gaps between its marks, so its centre is a mean and needn't be a level. Weight in a distant band can pull a mark far out, and the centre too.", "The shares of the highest filled and the lowest empty state are means over any states that are degenerate with them. Those within 0.3 eV can differ, since a flatter band nearby can outweigh that state.", "The rest of the states lies in shells that aren't named, such as most elements' outer s, or in no orbital, as between the atoms. Most metals' empty p shells aren't projected on, so their neighbours' counts and shares take in part of that weight.", "The remaining notes are on the crystal's structure and ground state.", "The gap in r²SCAN+rVV10 is typically 20 to 30% too narrow, by our tests."], "caution": "Some of these results are doubtful; see the notes after them.", "structure": {"cell": {"a": 6.6, "b": 8.559, "c": 8.559, "alpha": 60.34, "beta": 86.47, "gamma": 88.46}, "sites": [["Li", "1a", 0, 0, 0], ["Li", "1a", -0.0153, 0.1014, 0.356], ["Li", "1a", 0.4848, 0.8412, 0.25], ["Li", "1a", 0.4982, 0.304, 0.1289], ["C", "1a", 0.4645, 0.4294, 0.5953], ["C", "1a", 0.4634, 0.5969, 0.7672], ["C", "1a", 0.4681, 0.2296, 0.5004], ["C", "1a", 0.4683, 0.8907, 0.6732], ["C", "1a", 0.4761, 0.5291, 0.2944], ["C", "1a", 0.4756, 0.6962, 0.9707], ["C", "1a", 0.9678, 0.5643, 0.4821], ["C", "1a", 0.9653, 0.7361, 0.6498], ["C", "1a", 0.973, 0.4697, 0.2824], ["C", "1a", 0.9738, 0.6434, 0.943], ["C", "1a", 0.9749, 0.2662, 0.5845], ["C", "1a", 0.9742, 0.9427, 0.7435], ["N", "1a", 0.4619, 0.2551, 0.6399], ["N", "1a", 0.4573, 0.4491, 0.7449], ["N", "1a", 0.4646, 0.0594, 0.5238], ["N", "1a", 0.462, 0.761, 0.6265], ["N", "1a", 0.472, 0.5688, 0.431], ["N", "1a", 0.4761, 0.3589, 0.3247], ["N", "1a", 0.4703, 0.5547, 0.9408], ["N", "1a", 0.4761, 0.8694, 0.8352], ["N", "1a", 0.4802, 0.6804, 0.1344], ["N", "1a", 0.9608, 0.7134, 0.5027], ["N", "1a", 0.9693, 0.6107, 0.3061], ["N", "1a", 0.9676, 0.5971, 0.814], ["N", "1a", 0.9719, 0.4024, 0.6222], ["N", "1a", 0.967, 0.9109, 0.6048], ["N", "1a", 0.9742, 0.4929, 0.1113], ["N", "1a", 0.9791, 0.8074, 0.9188], ["N", "1a", 0.9787, 0.1037, 0.7323], ["N", "1a", 0.9748, 0.2956, 0.413], ["H", "1a", 0.4406, 0.328, 0.8585], ["H", "1a", 0.4613, 0.053, 0.409], ["H", "1a", 0.9455, 0.8279, 0.3841], ["H", "1a", 0.9762, 0.3797, 0.1014], ["Cl", "1a", 0.2447, 0.092, 0.1549], ["Cl", "1a", 0.7444, 0.0771, 0.1712]], "relaxed_in": "r²SCAN+rVV10", "starting_structure": "a calculated one from the Materials Project"}, "values": {"filled_shells": {"C 2p": {"electrons_per_atom": 1.8, "centre_eV": -6.33, "lower_mark_eV": -9.8, "upper_mark_eV": -2.9}, "N 2p": {"electrons_per_atom": 3.6, "centre_eV": -3.83, "lower_mark_eV": -9.1, "upper_mark_eV": -0.6}, "H 1s": {"electrons_per_atom": 0.5, "centre_eV": -7.75, "lower_mark_eV": -10.4, "upper_mark_eV": -5.8}, "Cl 3p": {"electrons_per_atom": 5.7, "centre_eV": -2.26, "lower_mark_eV": -3.2, "upper_mark_eV": -1.4}}, "shares_within_0.3_eV_of_the_valence_band_top_percent": {"N 2p": 97, "C 2p": 1, "the rest": 2}, "shares_within_0.3_eV_of_the_conduction_band_bottom_percent": {"C 2p": 57, "N 2p": 39, "the rest": 4}, "shares_of_the_highest_filled_state_percent": {"N 2p": 98, "C 2p": 1, "the rest": 1}, "shares_of_the_lowest_empty_state_percent": {"C 2p": 59, "N 2p": 38, "the rest": 3}}, "ground_state": {"method": "r²SCAN+rVV10", "program": "our DFT code", "energy_above_hull_meV_per_atom": 42, "magnetic_order": "none"}, "notes_on_the_results": {"notes": ["What a shell has below the lowest energy that is counted, as in the 2s bands of N, O and F, is left out, so its count can be short. That limit may run through a band here, so the marks and centres of H 1s may depend on it."]}, "run_times": {"this_property": ["Our DFT code, r²SCAN+rVV10 single point with density of states (40 atoms, 4×4×4 k-mesh, 576-point k-mesh for the density of states): 5.6 min on 16 vCPUs (Intel Xeon)."]}}